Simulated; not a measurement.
{"title": "Selective deposition: binding and first reactions of SiMe(NMe₂)₃ [tris(dimethylamino)(methyl)silane] on bare W(110)", "notation": "A star marks what is bound to the surface. Me is methyl and NMe₂ is dimethylamido.", "series": [{"series": "Selective deposition: SiMe(NMe₂)₃ [tris(dimethylamino)(methyl)silane] on each surface", "what_changes": "the surface"}, {"series": "Selective deposition: each inhibitor on bare W(110)", "what_changes": "the inhibitor"}], "method": {"slab": "The slab was cut from the bulk crystal, with 4 atomic layers. The lowest 2 are held at the bulk's places. For this record DFT relaxed all but the 32 held atoms of the slab's 64 (W₆₄), in a periodic cell of 10.95 by 10.95 Å at 109° (1.13 nm²) that is 27.5 Å high.", "dft": "Plane-wave PAW DFT, with a cutoff of 510 eV (around which the plane waves fade out), a 3×3 mesh of k-points centred on Γ, Gaussian smearing of 0.2 eV and a dipole correction. Each gas is one molecule in a box, at the same cutoff. Structures were converged on r²SCAN+rVV10's own forces, to 0.03 eV/Å unless a doubt says otherwise, by our optimiser, in which a learned potential only chooses the next point. Each energy is then a single point with a search for lower electronic states, magnetic ones included. The values in optB88-vdW, rev-vdW-DF2 and RPBE are such single points on r²SCAN+rVV10's structures, and not those methods' own minima or saddles. RPBE has no dispersion term, so can put a state that dispersion binds, as it does a large adsorbed molecule, far too high.", "search_for_poses": "Poses of the whole molecule were proposed by the learned potential PET-MAD-S 1.6.0 and another learned potential, from 240 starts and by brief heating. DFT relaxed 4 of the lowest. The bound state is the lowest that stayed whole, of those and of the reactions' own starts, and a lower one may exist.", "search_for_reactions": "The sorts of reaction were chosen by rule, from the molecule's groups and the face's sites. Each was searched with the potential PET-MAD (PET-MAD-S 1.6, learned from r²SCAN without spin), with D3(BJ) added, from many docked starts at a few sites of each kind and from the lowest poses, by climbing from half-made bonds and by driving them. DFT followed the likeliest paths of the likeliest sorts, going by their tops and by how firmly their products are held. A product is its own path's, and a lower one may lie at another site. A saddle has a negative curvature in DFT, and was followed down on both sides. No barrier was searched for between the gas, the bound state and a path's own start. A lower path, or another reaction altogether, may exist.", "warnings": "The optimiser's points go through the program's interface for dynamics, which can warn of a trajectory's energy whenever the search jumps to an unrelated structure. A real change of electronic state at a given structure shows against its single point, and is then listed as a doubt.", "states": "All of these are r²SCAN+rVV10's, unless a key names another method. An atom's number is its place in the cell, and a bonded neighbour is any atom within about 1.3 times the sum of the covalent radii, which at a saddle can be a mere contact. Energies count from the surface before the step, with any arriving gas far away. An imaginary wavenumber is from DFT's curvature along a direction that the optimiser's model gave, so its size is a lower limit. Where a molecule has no bound empty level, its LUMO is a state of its box. A d band's centre is taken from 10 eV below the Fermi level to 5 eV above. The dipole is the whole cell's, and is positive where its positive end is on top. Lists of vibrations hold the other atoms still, and so can give a smaller imaginary one. Positions are those of the molecule and the atoms that hold it, with the vacuum along +z."}, "known_errors": ["This method's transition states missed our check against measurements: r²SCAN+rVV10 put 18 of 19, mostly of small molecules on silicon and metals, lower against the gas than experiments do, and was off by 0.38 eV on average (76% of their mean size, or 3.7 decades in a rate at 250 °C), and rev-vdW-DF2 by 0.30 eV (59%). A second check judged r²SCAN+rVV10's mean errors by pass marks that we fixed beforehand. Its measurements are mostly of small molecules, and its desorptions mostly of weakly bound ones, near 200 K. The 55 free-energy barriers to desorption from metals were 22% off, mostly too high, which passes, but is no better than guessing one value for all (rev-vdW-DF2 was 30% off, mostly too low, and misses). Without Au and Ag r²SCAN+rVV10's error is 32%, which would miss. The 31 on bare oxides and graphite were 18% off, which passes (rev-vdW-DF2 was 29% off, and misses). The 20 prefactors of desorption were 1.5 decades off, mostly too high, which only just passes, but is no better than guessing one value for all. The 16 free-energy barriers to a first reaction on metals were 26% off, mostly too low, which misses (rev-vdW-DF2 was 26% off, mostly too low, and misses). The 14 free-energy barriers to a layer's decomposition on metals were 51% off, mostly too high, which misses, and is no better than guessing one value for all (rev-vdW-DF2 was 50% off, and misses). The worst was four times too high, in a perfect layer that left its fragments no free site, and 3 more layers gave no value. The 10 chances that a precursor reacts at a collision were 4.2 decades off, too high in 8, which misses, and is no better than guessing one value for all (rev-vdW-DF2 was 4.0 decades off, too high in 8, and misses). About half of those references are our estimates from the dose that saturates a face, whereas the calculation is for its best site. The 12 chances that H₂ or CH₄ reacts at a collision with a metal were 1.6 decades off, too high in 12, which passes (rev-vdW-DF2 was 1.0 decades off, too high in 10, and passes). The 43 full layers' densities were 27% off, which misses. On metals the outcome was right for 42 of 43 molecules that react on heating, and 18 of 27 that leave whole, which misses. Another 5 of its slowest cases hadn't ended. No rate was checked for a precursor of Mo, Ru or Hf, on a native oxide, or for any precursor on a layer.", "In r²SCAN+rVV10, 39 bound states moved by 0.02 eV on average (1% of the binding), and by 0.2 eV at most. The tops of 34 fastest reactions moved by 0.11 eV (11% of the barrier): four were lower by 0.1 to 0.5 eV, and three were higher, the worst by 0.8 and 1.2 eV. Once a slower reaction's top fell by 0.5 eV, which made it the fastest. Both searches share their potentials and their rules for sites, so they can miss the same path.", "Outside the rates, energies are electronic ones, extrapolated to no smearing, with no zero-point, thermal or entropy terms and no spin–orbit coupling. They hold for this slab and coverage, and the slab's size wasn't varied for this case.", "The face is one ideal slab, without steps, defects or impurities other than any that its description names, and it carries one such molecule in each cell.", "These are calculated steps on ideal slabs, and no forecast of whether or where a film grows, even where the methods agree. A rule that we built on such steps called 22 of 50 published cases of selective deposition rightly (44%), where always saying “no selectivity” gets 25."], "binding": {"value": {"quantity": "adsorption energy, which is negative where it binds. With its sign turned it's the barrier to desorption, if none lies in the way of adsorption", "eV": {"r²SCAN+rVV10": -1.98, "optB88-vdW": -1.55, "rev-vdW-DF2": -1.6, "RPBE": 1.14}, "agreement": "The slab's 3 methods with dispersion agree on the sign, and span 0.43 eV, or 22% of r²SCAN+rVV10's value. RPBE, without dispersion, has the opposite sign to r²SCAN+rVV10."}, "relaxed_poses_above_the_lowest_in_r²SCAN+rVV10_eV": "0.00, 0.19, 0.29, 0.68. These are the relaxations' own energies, before any search for a lower magnetic state.", "held_by": "3 bonds between its N and the face's W", "shortest_distances_Å": {"its N to the face's W": 2.3}, "its_most_stretched_bond": "Si–N, by 8%", "states": {"the surface alone": {"bonded_neighbours_Å": {"W49": "10 W at 2.68 to 3.16", "W53": "10 W at 2.68 to 3.16"}, "bader_charges_e": {"W49": -0.06, "W53": -0.06}, "work_function_eV": 4.99, "d_band_centres_from_the_fermi_level_eV": {"W49": -0.2, "W53": -0.2}, "dipole_e_Å": 0.06}, "the free molecule": {"bonded_neighbours_Å": {"Si65": "N80 1.72, N89 1.72, N71 1.72, C66 1.87", "N71": "C72 1.45, C70 1.45, Si65 1.72", "N89": "C90 1.45, C88 1.45, Si65 1.72"}, "bader_charges_e": {"Si65": 3.15, "N71": -1.53, "N89": -1.53}, "homo_lumo_gap_eV": {"r²SCAN+rVV10": 4.65}}, "the bound molecule": {"bonded_neighbours_Å": {"W49": "N89 2.30, 10 W at 2.74 to 3.20", "W53": "N71 2.31, 10 W at 2.75 to 3.20", "Si65": "N89 1.85, N71 1.85, N80 1.85, C66 1.91", "N71": "C70 1.49, C72 1.49, Si65 1.85, W53 2.31", "N89": "C90 1.48, C88 1.48, Si65 1.85, W49 2.30"}, "bader_charges_e": {"W49": 0.15, "W53": 0.23, "Si65": 2.83, "N71": -1.46, "N89": -1.47, "sum over the atoms from the gas": -0.33}, "work_function_eV": 3.07, "dipole_e_Å": 1.25}}, "vibrations": {"method": "r²SCAN+rVV10, harmonic, with imaginary wavenumbers written as negative", "moving_atoms": "C7H21N3Si", "zero_point_energy_less_the_reactants_eV": 0.07, "wavenumbers_per_cm": [3169, 3167, 3163, 3131, 3104, 3103, 3098, 3094, 3054, 3049, 3032, 3023, 3022, 3007, 2996, 2985, 2976, 2960, 2955, 2921, 2886, 1509, 1492, 1485, 1481, 1479, 1478, 1472, 1467, 1454, 1448, 1446, 1443, 1439, 1435, 1431, 1427, 1419, 1403, 1400, 1389, 1271, 1203, 1199, 1198, 1161, 1154, 1148, 1097, 1095, 1093, 1087, 1085, 1078, 1004, 998, 991, 897, 886, 884, 777, 772, 646, 633, 628, 600, 533, 499, 495, 450, 448, 404, 358, 345, 329, 296, 293, 281, 269, 268, 258, 258, 243, 224, 217, 216, 201, 199, 164, 126, 109, 103, 90, 76, 69, 5]}, "positions_Å": "W49 3.65 5.16 12.76; W52 4.55 2.57 12.80; W53 6.40 5.17 12.79; Si65 4.83 4.34 15.35; C66 4.78 4.37 17.26; H67 4.91 5.38 17.66; H68 5.55 3.75 17.72; H69 3.82 4.01 17.65; C70 6.57 6.55 15.67; N71 6.46 5.18 15.10; C72 7.62 4.48 15.72; H73 6.40 6.54 16.75; H74 7.57 6.92 15.46; H75 5.88 7.24 15.19; H76 7.52 4.45 16.81; H77 8.53 5.03 15.46; H78 7.75 3.48 15.33; C79 3.52 1.87 15.76; N80 4.69 2.51 15.10; C81 5.84 1.74 15.64; H82 3.55 0.81 15.51; H83 3.57 1.98 16.85; H84 2.58 2.25 15.39; H85 5.93 1.86 16.72; H86 5.67 0.68 15.42; H87 6.77 1.99 15.15; C88 3.32 6.73 15.59; N89 3.32 5.36 15.03; C90 2.04 4.80 15.53; H91 4.14 7.33 15.21; H92 3.33 6.72 16.68; H93 2.39 7.22 15.26; H94 2.01 4.79 16.63; H95 1.23 5.46 15.18; H96 1.85 3.81 15.14"}, "reactions": [{"sort": "scission of its Si–NMe₂ bond", "equation": "SiMe(NMe₂)₃ → SiMe(NMe₂)₂* + NMe₂*", "reacting_bonds": {"where_the_path's_search_began": "over one W atom", "bonds_to_break": ["Si65–N89"], "pairs_that_the_search_drew_together": ["Si65–W49", "N89–W49"]}, "outcome": "One saddle was found on the path. The product has a lower form, which a learned potential found and DFT relaxed, and the way to it wasn't calculated. The reaction energy is that form's.", "values": [{"quantity": "barrier, from the bound molecule to the highest saddle", "eV": {"r²SCAN+rVV10": 0.05, "optB88-vdW": 0.11, "rev-vdW-DF2": 0.05, "RPBE": 0.1}, "agreement": "The slab's 3 methods with dispersion span 0.06 eV, about a value near zero."}, {"quantity": "energy of the highest saddle, from the reactants apart", "eV": {"r²SCAN+rVV10": -1.93, "optB88-vdW": -1.43, "rev-vdW-DF2": -1.56, "RPBE": 1.24}, "agreement": "The slab's 3 methods with dispersion agree on the sign, and span 0.50 eV, or 26% of r²SCAN+rVV10's value. RPBE, without dispersion, has the opposite sign to r²SCAN+rVV10."}, {"quantity": "reaction energy with all the products on the surface, from the reactants apart", "eV": {"r²SCAN+rVV10": -3.87, "optB88-vdW": -3.35, "rev-vdW-DF2": -3.42, "RPBE": -0.72}, "agreement": "The slab's 3 methods with dispersion agree on the sign, and span 0.52 eV, or 13% of r²SCAN+rVV10's value. RPBE, without dispersion, has the same sign as r²SCAN+rVV10."}], "states": [{"state": "the path's start", "is": "a minimum", "energy_eV": -1.98, "lengths_Å": {"Si65–N89": 1.86, "Si65–W49": 2.93, "N89–W49": 2.3}, "bonded_neighbours_Å": {"W49": "N89 2.30, 10 W at 2.74 to 3.20", "Si65": "N89 1.86, N71 1.86, N80 1.86, C66 1.91", "N89": "C90 1.48, C88 1.48, Si65 1.86, W49 2.30"}, "bader_charges_e": {"W49": 0.15, "Si65": 2.79, "N89": -1.46, "sum over the atoms from the gas": -0.36}, "work_function_eV": 3.1, "dipole_e_Å": 1.24, "other_bonds_since_the_reactants": "W52–N80 and W53–N71 formed"}, {"state": "the saddle", "is": "a saddle", "energy_eV": -1.93, "lengths_Å": {"Si65–N89": 2.11, "Si65–W49": 2.7, "N89–W49": 2.23}, "imaginary_wavenumber_per_cm": 100, "bonded_neighbours_Å": {"W49": "N89 2.23, Si65 2.70, 10 W at 2.72 to 3.21", "Si65": "N71 1.88, N80 1.91, N89 2.11, C66 1.91, W49 2.70", "N89": "C88 1.45, C90 1.46, Si65 2.11, W49 2.23"}, "bader_charges_e": {"W49": 0.25, "Si65": 2.27, "N89": -1.31, "sum over the atoms from the gas": -0.72}, "work_function_eV": 3.22, "dipole_e_Å": 1.16, "other_bonds_since_the_reactants": "W52–N80 and W53–N71 formed"}, {"state": "the path's end", "is": "a minimum", "energy_eV": -3.0, "lengths_Å": {"Si65–N89": 3.23, "Si65–W49": 2.59, "N89–W49": 2.4}, "bonded_neighbours_Å": {"W49": "N89 2.40, Si65 2.59, 10 W at 2.71 to 3.28", "Si65": "N80 1.86, N71 1.86, C66 1.91, W49 2.59", "N89": "C88 1.46, C90 1.48, W61 2.12, W49 2.40"}, "bader_charges_e": {"W49": 0.28, "Si65": 1.84, "N89": -1.17, "sum over the atoms from the gas": -1.03}, "work_function_eV": 3.22, "dipole_e_Å": 1.16, "other_bonds_since_the_reactants": "W52–N80, W53–N71 and W61–N89 formed"}, {"state": "the settled product", "bonded_neighbours_Å": {"W49": "Si65 2.51, 10 W at 2.68 to 3.20", "Si65": "N71 1.85, N80 1.85, C66 1.90, W49 2.51", "N89": "C90 1.47, C88 1.47, W61 2.20, W57 2.24"}, "bader_charges_e": {"W49": -0.02, "Si65": 1.88, "N89": -1.19}, "work_function_eV": 3.23, "dipole_e_Å": 1.16}], "vibrations_at_its_top": {"method": "r²SCAN+rVV10, harmonic, with imaginary wavenumbers written as negative", "moving_atoms": "C7H21N3Si", "zero_point_energy_less_the_reactants_eV": -0.01, "wavenumbers_per_cm": [3149, 3130, 3122, 3115, 3104, 3092, 3090, 3085, 3041, 3035, 3019, 3014, 3003, 2975, 2971, 2969, 2967, 2953, 2939, 2626, 2562, 1515, 1505, 1489, 1485, 1477, 1476, 1468, 1457, 1455, 1451, 1447, 1442, 1438, 1433, 1426, 1411, 1407, 1402, 1385, 1363, 1262, 1210, 1207, 1202, 1159, 1153, 1123, 1103, 1101, 1096, 1095, 1089, 1063, 1018, 1014, 1008, 903, 899, 894, 794, 779, 647, 578, 554, 525, 501, 483, 435, 422, 406, 386, 377, 358, 342, 320, 295, 281, 274, 267, 251, 246, 243, 235, 228, 216, 209, 199, 194, 153, 143, 96, 79, 58, 35, -120]}, "positions_Å": {"the saddle": "W49 3.65 5.15 12.78; W52 4.55 2.58 12.81; W53 6.40 5.18 12.80; Si65 4.76 4.33 15.11; C66 4.47 4.46 16.99; H67 4.48 5.50 17.32; H68 5.23 3.92 17.56; H69 3.50 4.05 17.28; C70 6.50 6.46 15.70; N71 6.47 5.11 15.08; C72 7.59 4.40 15.72; H73 6.39 6.39 16.79; H74 7.46 6.93 15.46; H75 5.72 7.10 15.30; H76 7.41 4.28 16.80; H77 8.50 5.00 15.58; H78 7.79 3.44 15.26; C79 3.58 1.85 15.73; N80 4.77 2.43 15.06; C81 5.90 1.68 15.64; H82 3.48 0.80 15.42; H83 3.68 1.89 16.82; H84 2.66 2.36 15.43; H85 6.00 1.88 16.72; H86 5.71 0.60 15.51; H87 6.84 1.88 15.14; C88 3.09 6.99 15.31; N89 3.09 5.61 14.89; C90 1.85 5.04 15.39; H91 4.01 7.52 15.06; H92 2.90 7.10 16.39; H93 2.23 7.54 14.82; H94 1.70 5.26 16.46; H95 0.97 5.53 14.88; H96 1.77 3.97 15.22", "the settled product": "W49 3.61 5.16 12.65; W52 4.56 2.56 12.78; W53 6.44 5.17 12.78; W57 9.16 5.20 12.74; W61 0.90 5.13 12.73; Si65 4.55 4.49 14.87; C66 3.64 5.07 16.43; H67 3.52 6.15 16.41; H68 4.17 4.80 17.35; H69 2.64 4.64 16.48; C70 6.06 6.64 15.59; N71 6.21 5.27 15.07; C72 7.27 4.65 15.88; H73 5.88 6.63 16.68; H74 6.98 7.20 15.39; H75 5.22 7.16 15.11; H76 6.95 4.51 16.92; H77 8.13 5.33 15.88; H78 7.61 3.71 15.45; C79 3.33 2.16 15.69; N80 4.58 2.64 15.07; C81 5.67 1.92 15.76; H82 3.22 1.09 15.48; H83 3.34 2.32 16.77; H84 2.47 2.67 15.26; H85 5.72 2.20 16.82; H86 5.48 0.84 15.68; H87 6.63 2.10 15.28; C88 -0.26 6.37 15.37; N89 -0.40 5.19 14.50; C90 -0.34 4.04 15.41; H91 -1.05 6.41 16.13; H92 -0.36 7.32 14.81; H93 0.72 6.37 15.87; H94 0.66 3.94 15.86; H95 -1.07 4.15 16.22; H96 -0.55 3.09 14.90"}}, {"sort": "scission of one of its C–H bonds", "equation": "SiMe(NMe₂)₃ → C₇H₂₀N₃Si* + H*, by C–H scission", "reacting_bonds": {"where_the_path's_search_began": "at a C bonded to three H and one Si, over one W atom", "bonds_to_break": ["C66–H67"], "pairs_that_the_search_drew_together": ["H67–W61", "C66–W61"]}, "outcome": "One saddle was found on the path. The product has a lower form, which a learned potential found and DFT relaxed, and the way to it wasn't calculated. The reaction energy is that form's.", "doubts": ["Some of these results are doubtful; see the notes after them."], "values": [{"quantity": "barrier, from the bound molecule to the highest saddle", "eV": {"r²SCAN+rVV10": 0.46, "optB88-vdW": 0.46, "rev-vdW-DF2": 0.44, "RPBE": 0.14}, "agreement": "The slab's 3 methods with dispersion span 0.02 eV, or 4% of r²SCAN+rVV10's value."}, {"quantity": "energy of the highest saddle, from the reactants apart", "eV": {"r²SCAN+rVV10": -1.53, "optB88-vdW": -1.09, "rev-vdW-DF2": -1.16, "RPBE": 1.27}, "agreement": "The slab's 3 methods with dispersion agree on the sign, and span 0.44 eV, or 29% of r²SCAN+rVV10's value. RPBE, without dispersion, has the opposite sign to r²SCAN+rVV10."}, {"quantity": "reaction energy with all the products on the surface, from the reactants apart", "eV": {"r²SCAN+rVV10": -2.82, "optB88-vdW": -2.27, "rev-vdW-DF2": -2.35, "RPBE": 0.14}, "agreement": "The slab's 3 methods with dispersion agree on the sign, and span 0.55 eV, or 20% of r²SCAN+rVV10's value. RPBE, without dispersion, has the opposite sign to r²SCAN+rVV10."}], "notes": ["In the potential, 1 of the 40 paths that were found reached the product with no saddle."], "states": [{"state": "the saddle", "is": "a saddle", "energy_eV": -1.53, "lengths_Å": {"C66–H67": 1.36, "H67–W61": 1.84, "C66–W61": 2.48}, "imaginary_wavenumber_per_cm": 908, "bonded_neighbours_Å": {"W61": "H67 1.84, C66 2.48, 10 W at 2.74 to 3.18", "C66": "H69 1.09, H68 1.10, H67 1.36, Si65 1.85, W61 2.48", "H67": "C66 1.36, W61 1.84"}, "bader_charges_e": {"W61": 0.18, "C66": -1.01, "H67": -0.08, "sum over the atoms from the gas": -0.39}, "work_function_eV": 3.02, "dipole_e_Å": 1.29, "other_bonds_since_the_reactants": "W49–N89 and W50–N71 formed"}, {"state": "the settled product", "bonded_neighbours_Å": {"W61": "C66 2.26, 10 W at 2.69 to 3.24", "C66": "H69 1.10, H68 1.13, Si65 1.85, W61 2.26, W62 2.54", "H67": "W60 1.91, W57 2.04, W56 2.05"}, "bader_charges_e": {"W61": 0.26, "C66": -1.23, "H67": -0.51}, "work_function_eV": 3.07, "dipole_e_Å": 1.26}], "notes_on_the_results": {"doubts": ["Another proposed path, which might be lower, came to nothing in DFT. It reacted in another way first."]}}], "rates": {"about": "Rates are by transition-state theory, from each named method's energies on r²SCAN+rVV10's structures, with a value for each temperature. The spread is the range of the methods' logarithms. rev-vdW-DF2 and optB88-vdW are close kin, so their agreement shows little. Gases are ideal, with their translation, rigid rotation, symmetry number and spin. Calculated vibrations are r²SCAN+rVV10's harmonic ones, of the whole molecule and of the surface's light atoms that it engages. A small imaginary one counts as real, and any under 50 cm⁻¹ is raised to that. Estimated vibrations come from a rule of ours, which turns a gas's rigid motions into soft vibrations and is fitted to calculated ones, so their prefactors are only typical ones. On 919 calculated states, most of them outside that fit, it misses the free energy's thermal part by 12% on average (about 13-fold in a rate at 280 °C), and by far more with bulky ligands, so it's shifted to match a like calculated state where there is one. Every site is taken to cover 0.2 nm², to match the calculated one, to ignore its neighbours and to trap each molecule that strikes it while it's empty. Desorption follows from that by detailed balance. “At once” marks a constant over kT/h, about 10¹³ s⁻¹, where this theory fails and no spread is given. A reaction's rate is how fast an unreacted site is converted for good, if that were its only reaction. A product can fall back until its by-product leaves, or until a further step uses it up, which is assumed to take a second. Only the time that a site spends unreacted is counted, so a rate can exceed that step's. An H atom that splits off an arriving molecule on a metal is assumed not to return. The rate includes the wait for a molecule, so it can't exceed the collisions, and methods that all reach that limit may still differ on the barrier. Tunnelling, other conformers and a weakly bound molecule's free gliding are left out, so the spread isn't the whole error. These are single steps on an ideal face, and not rates of growth.", "celsius": [150, 250, 350, 450], "gas_pressure_Pa": 10, "log10_collisions_with_a_site_per_second": [4.3, 4.2, 4.2, 4.2], "the_whole_molecule": {"vibrations": "calculated", "entropy_of_adsorption_J_per_mol_K_at_250_C_and_1_bar": -264, "desorption": {"log10_prefactor_per_second_at_250_C": 21.8, "arrhenius_activation_energy_eV_at_250_C": {"r²SCAN+rVV10": 1.91, "rev-vdW-DF2": 1.53, "optB88-vdW": 1.47}, "log10_rate_constant_per_second": {"r²SCAN+rVV10": [-0.9, 3.4, 6.4, 8.5], "rev-vdW-DF2": [3.6, 7.1, 9.4, 11.1], "optB88-vdW": [4.3, 7.6, 9.9, 11.5], "spread": [5.2, 4.2, 3.5, 3.0]}}, "log10_share_of_sites_taken_if_it_did_not_react": {"r²SCAN+rVV10": [0.0, -0.1, -2.2, -4.3], "rev-vdW-DF2": [-0.1, -2.9, -5.2, -6.9], "optB88-vdW": [-0.3, -3.4, -5.7, -7.3], "spread": [0.3, 3.3, 3.5, 3.0]}}, "reactions": [{"equation": "SiMe(NMe₂)₃ → SiMe(NMe₂)₂* + NMe₂*", "vibrations": "calculated", "over_its_transition_state_from_the_bound_molecule": {"log10_prefactor_per_second_at_250_C": 12.4, "arrhenius_activation_energy_eV_at_250_C": {"optB88-vdW": 0.05}, "log10_rate_constant_per_second": {"r²SCAN+rVV10": [12.5, 12.5, 12.5, 12.5], "rev-vdW-DF2": [12.6, 12.6, 12.5, 12.5], "optB88-vdW": [11.8, 11.9, 12.0, 12.1], "spread": [0.8, 0.7, 0.5, 0.4]}}, "log10_reverse_rate_constant_per_second": {"r²SCAN+rVV10": [-10.2, -5.9, -2.9, -0.8], "rev-vdW-DF2": [-9.3, -5.2, -2.3, -0.3], "optB88-vdW": [-9.9, -5.6, -2.7, -0.6], "spread": [0.9, 0.7, 0.6, 0.5]}, "log10_chance_that_a_colliding_molecule_reacts_before_it_leaves": {"r²SCAN+rVV10": [0.0, 0.0, 0.0, 0.0], "rev-vdW-DF2": [0.0, 0.0, 0.0, 0.0], "optB88-vdW": [0.0, 0.0, 0.0, -0.1], "spread": [0.0, 0.0, 0.0, 0.1]}, "log10_rate_per_site_per_second_if_it_were_the_only_reaction": {"r²SCAN+rVV10": [4.3, 4.2, 4.2, 4.2], "rev-vdW-DF2": [4.3, 4.2, 4.2, 4.1], "optB88-vdW": [4.3, 4.2, 4.2, 4.0], "spread": [0.0, 0.0, 0.0, 0.2]}}, {"equation": "SiMe(NMe₂)₃ → C₇H₂₀N₃Si* + H*, by C–H scission", "note": "By r²SCAN+rVV10 at 450 °C its H could return within a second, so its rate holds only if that H is carried off.", "vibrations": "calculated and estimated", "over_its_transition_state_from_the_bound_molecule": {"log10_prefactor_per_second_at_250_C": 12.4, "log10_rate_constant_per_second": {"r²SCAN+rVV10": [8.4, 9.2, 9.7, 10.1], "rev-vdW-DF2": [8.6, 9.3, 9.8, 10.2], "optB88-vdW": [8.4, 9.2, 9.7, 10.1], "spread": [0.2, 0.1, 0.1, 0.1]}}, "log10_rate_per_site_per_second_if_it_were_the_only_reaction": {"r²SCAN+rVV10": [4.3, 4.2, 4.2, 4.2], "rev-vdW-DF2": [4.3, 4.2, 4.0, 3.2], "optB88-vdW": [4.3, 4.2, 3.8, 2.7], "spread": [0.0, 0.0, 0.4, 1.5]}}]}, "run_times": ["placing of the adsorbate's starts, by geometry alone: 8 s on 4 vCPUs (AMD EPYC).", "relaxations with a learned potential, and not DFT, 2 runs (96 atoms): 3 to 39 s each on one shared H100.", "anneals by molecular dynamics, and relaxations with a learned potential, and not DFT, 3 runs (96 atoms): 28 to 57 s each on one shared H100.", "search for poses with the learned potential PET-MAD-S 1.6.0 and D3 (96 atoms): 1,282 s on 16 vCPUs (AMD EPYC).", "r²SCAN+rVV10 relaxation, with the learned potential PET-MAD choosing the steps, 7 runs (64 to 96 atoms): 89 to 588 s each on 16 vCPUs (AMD EPYC, Intel Xeon).", "r²SCAN+rVV10 single point, with a search for lower electronic states, 10 runs (64 to 96 atoms): 486 to 2,336 s each on 16 vCPUs (AMD EPYC, Intel Xeon).", "r²SCAN+rVV10 relaxation of a molecule in the DFT code, with the learned potential PET-MAD choosing the steps (32 atoms): 34 s on 16 vCPUs (AMD EPYC).", "r²SCAN+rVV10 single point of a molecule in the DFT code, with a search for lower electronic states (32 atoms): 33 s on 16 vCPUs (AMD EPYC).", "search for the step's paths with the learned potential PET-MAD and D3(BJ), 2 runs (96 atoms): 2,604 to 2,864 s each on 16 vCPUs (AMD EPYC).", "r²SCAN+rVV10 search for saddles and their ends in the DFT code, with the learned potential PET-MAD choosing the steps, 2 runs (96 atoms): 1,638 to 4,160 s each on 32 vCPUs (AMD EPYC, Intel Xeon).", "rev-vdW-DF2 single point, with a search for lower electronic states, 4 runs (64 to 96 atoms): 253 to 684 s each on 16 vCPUs (AMD EPYC, Intel Xeon).", "optB88-vdW single point, with a search for lower electronic states, 4 runs (64 to 96 atoms): 291 to 709 s each on 16 vCPUs (AMD EPYC, Intel Xeon).", "RPBE single point, with a search for lower electronic states, 4 runs (64 to 96 atoms): 242 to 1,094 s each on 16 vCPUs (AMD EPYC, Intel Xeon).", "rev-vdW-DF2 single point of a molecule in the DFT code, with a search for lower electronic states (32 atoms): 28 s on 16 vCPUs (Intel Xeon).", "optB88-vdW single point of a molecule in the DFT code, with a search for lower electronic states (32 atoms): 20 s on 16 vCPUs (AMD EPYC).", "RPBE single point of a molecule in the DFT code, with a search for lower electronic states (32 atoms): 12 s on 16 vCPUs (AMD EPYC).", "rev-vdW-DF2 single points on 3 structures in the DFT code, with a search for lower electronic states, 2 runs (96 atoms): 999 to 1,121 s each on 16 vCPUs (AMD EPYC).", "optB88-vdW single points on 3 structures in the DFT code, with a search for lower electronic states, 2 runs (96 atoms): 1,186 to 2,181 s each on 16 vCPUs (AMD EPYC, Intel Xeon).", "RPBE single points on 3 structures in the DFT code, with a search for lower electronic states, 2 runs (96 atoms): 866 to 1,524 s each on 16 vCPUs (AMD EPYC).", "r²SCAN+rVV10 force constants by finite differences in the DFT code, 10 runs (32 to 96 atoms): 1,031 to 11,434 s each on 16 vCPUs (AMD EPYC, Intel Xeon)."]}